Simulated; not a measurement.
{"formula": "SrAu5Ga", "space_group": "I-4m2", "property": "optical response and colour of a metal", "method": {"name": "r²SCAN", "program": "dft", "known_error": "In our tests on 21 metals, its reflectance near 633 nm missed the measured one by 4 percentage points in the median, but by 19 to 28 in copper, TiN and AuAl₂, and in an earlier test by 38 in VN."}, "notes": ["The spectrum is that of independent particles, without local fields or spin–orbit coupling. The free electrons' damping isn't calculated, but taken as 0.1 eV. The transitions between bands are smeared by 0.1 eV, and their lifetimes, which would smooth peaks and dips, are left out.", "A reflectance is a flat surface's at normal incidence, and the colour is that of its mirror reflection in daylight. They and ε are means over polarisations. The film is free-standing and has that mean ε, and the sunlight is AM1.5G. The sphere is far smaller than the wavelength, and a value for a range is a mean over photon energy. The dip is the lowest clear local minimum from 390 to 750 nm, and its place is only rough.", "r²SCAN puts the filled d bands of Au too high, so any transitions from them begin too low, in a true metal by some tenths of an eV.", "The lowest plasmon is taken as the first energy at which ε₁ rises through zero with an ε₂ under 2, or under 5 if that zero is sharp."], "structure": {"cell": {"a": 7.218, "c": 5.325}, "sites": [["Sr", "2a", 0, 0, 0], ["Au", "2c", 0, 0.5, 0.25], ["Au", "8g", 0.3056, 0.3056, 0], ["Ga", "2d", 0, 0.5, 0.75]], "relaxed_in": "r²SCAN", "starting_structure": "a guess, made by putting other elements into another crystal's structure, and relaxing or resizing it with learned potentials"}, "values": {"unscreened_plasma_energy_of_free_electrons_eV": 4.63, "least_unscreened_plasma_energy_over_polarisations_eV": 4.49, "polarisation_of_plasmon_and_onset": "none, as they are those of the mean ε", "lowest_plasmon_eV": null, "interband_onset_eV": null, "reflectance_percent": {"450 nm": 55, "550 nm": 69, "633 nm": 65, "650 nm": 64}, "permittivity_at_633_nm": {"ε1": -7.5, "ε2": 20}, "dip_in_reflectance": {"wavelength_nm": 660, "reflectance_percent": 64}, "interband_ε2": {"0.5 eV": 71, "0.75 eV": 71, "1 eV": 43, "1.25 eV": 31, "1.5 eV": 24, "2 eV": 21, "3 eV": 8.3, "5 eV": 5.4}, "plasmonic_quality_−ε1/ε2_at_633_nm": 0.37, "colour_CIELAB": {"L*": 86, "a*": -5, "b*": 10, "C*": 11}, "sunlight_absorbed_by_an_opaque_piece_percent": 33, "daylight_through_a_10_nm_film_percent": 26, "width_of_hyperbolic_range_eV": 0.0, "absorption_of_a_small_sphere_in_water_um2_per_um3": {"400 to 700 nm": 23, "700 to 1350 nm": 4.4}, "mean_interband_ε2_from_800_to_2500_nm": 47}, "ground_state": {"method": "r²SCAN", "program": "dft", "energy_above_hull_meV_per_atom": 27, "magnetic_order": "none"}, "notes_on_the_results": {"notes": ["The free electrons' plasma energy is 4.63 eV (4.7 across c and 4.5 along c). The mean ε₁ first rises through zero at 7.10 eV, but with an ε₂ of 3.5 that is too damped to count as a plasmon. With such a loss a zero counts only if its width is under a fifth of its energy, and this one's width is 5.13 eV. The mean ε has no plasmon up to 23 eV.", "The mean ε₂ of the transitions between bands is already over 1 at 0.3 eV, the lowest energy that is looked at, so no onset is given.", "At 633 nm, by axis, ε is −12 + 17i across c and 2.4 + 28i along c. Depending on the polarisation, it reflects 68% across c and 58% along c, a contrast of 11 points by the unrounded values.", "The absorption of a small sphere of it in water has no strong, clear peak between 0.5 and 5 eV, but rises to 86 μm² per μm³ by 5 eV. The sphere's plasmon needs ε₁ near −3.5 and a small ε₂.", "From 6.99 eV to 7.36 eV, ε₁ is negative for one polarisation and positive for another, and that is the widest of several such stretches. But to count as hyperbolic it has to be larger in size than ε₂ in both, and no such range is 0.05 eV wide. Within that stretch it comes nearest at 7.18 eV, where ε is 0.37 + 3.5i across c and −0.41 + 3.8i along c."]}, "run_times": {"this_property": ["r²SCAN single point with independent-particle optics (7 atoms, 8×8×8 k-mesh, 106 bands, k·p interpolation between the k-points): 83 s on 4 vCPUs (AMD EPYC)."]}}